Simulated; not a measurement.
{"material": "Pt₃Ga on ZnO(10-10)", "family": "contacts to zinc oxide and gallium oxide", "design": {"semiconductor": "ZnO", "face": "(10-10)", "contact": "Pt3Ga"}, "name": "Pt₃Ga on ZnO(10-10)", "semiconductor": "ZnO", "semiconductor_face": "(10-10)", "contact": "Pt3Ga", "contact_structure": "relaxed from COD 1523390", "contact_space_group": "P4/mbm", "spin": "none, so any magnetic order is left out", "terminating_element": null, "segregated_element": null, "method": "Periodic cells of alternating semiconductor and contact, each with two interfaces and its own orientation of the contact, which takes the strain. The learned potential PET-MAD chose each cell's endings and arrangement. Our DFT code then relaxed all but the semiconductor's middle in r²SCAN (PAW, 480 eV). A barrier joins r²SCAN's Fermi level to the bulk's HSE06 band edges through the electrostatic potential in that middle, with spin–orbit coupling in the valence edge. It and the interface energy are means of the cell's two interfaces. The interface energy is against the bulk semiconductor and the strained contact, whose strain energy is the learned potential's, at the chemical potentials given, which are in the middle of any range that is left free, and against the pure element for any added atoms. That with no reservoir has each cell at the potentials that favour it least, of those that the two crystals allow. A relaxation has settled once its forces are under 0.12 eV/Å and the next step promises under 0.03 eV, or once they are under 0.35 eV/Å and two steps have gained under 0.03 eV.", "check_against_measurements": {"summary": "This method failed its comparison with measurements on such contacts. Against published electron barriers of 28 contacts on ZnO and β-Ga₂O₃, it was 0.57 eV off (root mean square), and 0.28 eV too low on average. The difference between two contacts was 0.75 eV off, which is worse than the 0.25 eV of predicting none, as it makes barriers vary with the metal far more than measured ones do. Compounds and interface energies are unchecked. That comparison came before the search was made to favour stoichiometric faces, and a rerun of most of its cases was still worse than predicting none. The calculated gaps of ZnO and β-Ga₂O₃ are only 2.50 and 4.19 eV, against a measured 3.35 (as quoted in Allen's thesis, University of Canterbury, 2008) and 4.88 (as quoted by Mock et al., Physical Review B 96, 245205, 2017), so hole barriers are probably too low. So these values are this method's, and aren't known to be a real contact's.", "properties": {}}, "notes": ["with one cell, the barrier is that of the arrangement found, and another search could give a different one", "every interface is clean and at 0 K; the search lets the outer 3 to 4 Å of each crystal mix, which for a reactive metal can take up most or all of the contact, as that may be only 11 Å thick", "the search is short and can miss the lowest arrangement, and the barriers have no image lowering or band bending", "the k-mesh is shifted to leave out the zone's centre, so states at a band's very edge aren't sampled; a negative barrier means that the Fermi level lies in the band, and its size is rough", "VASP supplied the band edges' small steps from the k-mesh to the true extrema, and the spin–orbit shift", "in choosing the cells, any more or less O than a stoichiometric face has was priced at whichever end of the semiconductor's range of chemical potentials favours it least"], "caution": "Some of these results are doubtful; see the notes after them.", "electron_barrier_eV": 0.24, "hole_barrier_eV": 2.26, "hse06_band_gap_eV": 2.5, "interface_energy_J_per_m2": 1.0, "interface_energy_with_no_reservoir_J_per_m2": 1.55, "values_are": "means over the cells", "cells_without_a_result": 0, "barrier_standard_error_eV": 0.27, "barrier_standard_error_is": "from the 0.27 eV by which such a contact's cells usually scatter", "chemical_potentials_against_the_elements_eV": {"Zn": -1.64, "O": -1.64, "Pt": -0.32, "Ga": -0.96}, "cells": [{"contact_face": "(101)", "contact_strains_percent": [0.8, -5.0], "area_angstrom2": 50.8, "formula": "Ga13O48Pt28Zn48", "electron_barrier_eV": 0.24, "hole_barrier_eV": 2.26, "interface_energy_J_per_m2": 1.0, "rough_electron_barriers_at_the_semiconductors_upper_and_lower_faces_from_the_field_in_its_middle_eV": [0.46, 0.01], "k_mesh": [6, 4, 1], "largest_force_eV_per_angstrom": 0.095, "relaxation_settled": true, "thickest_mixed_layer_angstrom": 0.0, "contact_atoms": 41, "contact_atoms_over_3.6_angstrom_from_the_semiconductors": 27, "structure_from_the_learned_potential": {"lattice_angstrom": [[0.0, 5.226, 0.0], [-9.716, 0.0, 0.0], [1.028, -0.996, 35.277]], "species": ["Ga", "Pt", "Pt", "Pt", "Pt", "Pt", "Pt", "Ga", "Pt", "Ga", "Ga", "Zn", "Zn", "O", "Zn", "O", "O", "O", "Zn", "O", "Zn", "O", "Zn", "Zn", "O", "Zn", "O", "Zn", "O", "O", "O", "O", "Zn", "Zn", "Zn", "Zn", "O", "Zn", "O", "Zn", "O", "Zn", "O", "Zn", "O", "Zn", "O", "Zn", "O", "Zn", "O", "Zn", "O", "Zn", "O", "Zn", "O", "Zn", "O", "Zn", "O", "Zn", "O", "Zn", "O", "Zn", "O", "Zn", "O", "Zn", "O", "Zn", "O", "Zn", "O", "Zn", "O", "Zn", "O", "Zn", "O", "Zn", "O", "Zn", "Zn", "Zn", "O", "O", "O", "Zn", "O", "Zn", "O", "O", "Zn", "O", "Zn", "Zn", "O", "Zn", "O", "O", "Zn", "O", "Zn", "O", "Zn", "Ga", "Ga", "Ga", "Pt", "Pt", "Pt", "Pt", "Pt", "Pt", "Pt", "Pt", "Ga", "Pt", "Ga", "Pt", "Ga", "Pt", "Pt", "Pt", "Pt", "Ga", "Pt", "Pt", "Ga", "Pt", "Pt", "Pt", "Pt", "Ga", "Pt"], "cartesian_positions_angstrom": [[-6.962, 0.98, -14.431], [-9.556, 2.542, -13.71], [-4.324, 1.72, -14.011], [-6.68, 3.502, -13.82], [-8.88, 5.187, -13.041], [-1.798, 0.711, -13.112], [-3.972, 4.322, -13.28], [-1.906, 3.183, -12.441], [-6.223, 0.536, -12.146], [-7.973, 2.342, -11.92], [-5.093, 2.717, -11.826], [-8.071, 5.18, -10.39], [-1.601, 0.146, -10.594], [-1.657, 3.302, -10.472], [-4.826, 5.24, -10.123], [-8.089, 3.152, -10.216], [-4.896, 3.228, -10.039], [-0.012, 0.608, -9.467], [-0.106, 2.596, -9.414], [-3.151, 0.644, -9.383], [-3.136, 2.622, -9.333], [-6.515, 0.551, -9.192], [-6.539, 2.512, -9.142], [-0.009, 5.224, -7.566], [-0.022, 3.23, -7.559], [-3.2, 5.229, -7.485], [-3.214, 3.245, -7.488], [-6.492, 5.181, -7.327], [-6.494, 3.213, -7.35], [-1.59, 0.632, -6.565], [-4.818, 0.618, -6.538], [-8.156, 0.616, -6.536], [-4.816, 2.599, -6.514], [-1.6, 2.613, -6.532], [-8.17, 2.594, -6.516], [-4.852, 0.002, -4.65], [-4.853, 3.25, -4.666], [-1.616, 0.013, -4.675], [-1.618, 3.254, -4.685], [-8.106, 0.001, -4.652], [-8.104, 3.248, -4.672], [-6.478, 2.62, -3.74], [-6.478, 0.64, -3.74], [-3.239, 2.62, -3.74], [-3.239, 0.64, -3.74], [0.0, 2.62, -3.74], [0.0, 0.64, -3.74], [-3.239, 0.008, -1.87], [-3.239, 3.253, -1.87], [0.0, 0.008, -1.87], [0.0, 3.253, -1.87], [-6.478, 0.008, -1.87], [-6.478, 3.253, -1.87], [-4.858, 2.62, -0.935], [-4.858, 0.64, -0.935], [-1.619, 2.62, -0.935], [-1.619, 0.64, -0.935], [-8.097, 2.62, -0.935], [-8.097, 0.64, -0.935], [-1.619, 0.008, 0.935], [-1.619, 3.253, 0.935], [-8.097, 0.008, 0.935], [-8.097, 3.253, 0.935], [-4.858, 0.008, 0.935], [-4.858, 3.253, 0.935], [-3.239, 2.62, 1.87], [-3.239, 0.64, 1.87], [0.0, 2.62, 1.87], [0.0, 0.64, 1.87], [-6.478, 2.62, 1.87], [-6.478, 0.64, 1.87], [0.0, 0.008, 3.74], [0.0, 3.253, 3.74], [-6.478, 0.008, 3.74], [-6.478, 3.253, 3.74], [-3.239, 0.008, 3.74], [-3.239, 3.253, 3.74], [-1.617, 2.616, 4.647], [-1.619, 0.639, 4.664], [-8.094, 2.619, 4.669], [-8.095, 0.634, 4.685], [-4.864, 2.626, 4.667], [-4.86, 0.644, 4.676], [-1.62, 5.223, 6.515], [-8.069, 5.218, 6.543], [-4.878, 5.244, 6.537], [-1.6, 3.246, 6.516], [-8.087, 3.237, 6.547], [-4.897, 3.262, 6.543], [-3.245, 2.644, 7.395], [-3.236, 0.668, 7.437], [-9.71, 2.584, 7.445], [-9.713, 0.602, 7.461], [-6.474, 0.634, 7.533], [-6.49, 2.623, 7.523], [-3.215, 3.349, 9.229], [-9.705, 5.126, 9.272], [-3.246, 0.096, 9.297], [-9.713, 3.154, 9.328], [-6.431, 5.252, 9.405], [-6.541, 3.254, 9.406], [-4.809, 0.892, 10.236], [-4.81, 2.954, 10.312], [-1.587, 0.611, 10.265], [-1.685, 2.65, 10.293], [-8.134, 0.491, 10.311], [-8.123, 2.52, 10.45], [-1.556, 5.077, 12.0], [-8.024, 4.892, 12.086], [-4.736, 1.015, 12.175], [-3.148, 3.159, 12.463], [-0.163, 3.007, 12.365], [-5.726, 4.028, 12.572], [-7.407, 1.906, 13.12], [-2.571, 0.927, 13.946], [-9.617, 0.209, 13.973], [-4.937, 2.223, 14.516], [-2.02, 3.624, 14.943], [-4.584, 4.793, 14.763], [-7.26, 4.111, 14.838], [-9.347, 2.663, 14.74], [-6.074, 0.797, 16.525], [-3.224, 2.508, 16.944], [-1.024, 1.347, 16.378], [-8.232, 2.646, 17.033], [-3.372, 5.179, 16.964], [-0.891, 3.999, 17.428], [-8.534, 5.306, 16.608], [-5.547, 3.378, 16.968], [-4.822, 1.396, 18.912], [-1.874, 4.9, 19.548], [-9.448, 0.96, 18.934], [-7.107, 4.733, 18.759], [-2.126, 2.266, 19.268], [-9.387, 3.576, 19.955], [-7.189, 2.23, 19.362], [-4.273, 4.0, 19.398]]}, "structure_relaxed_in_r2scan": {"lattice_angstrom": [[0.0, 5.226, 0.0], [-9.716, 0.0, 0.0], [1.031, -0.957, 35.242]], "species": ["Ga", "Pt", "Pt", "Pt", "Pt", "Pt", "Pt", "Ga", "Pt", "Ga", "Ga", "Zn", "Zn", "O", "Zn", "O", "O", "O", "Zn", "O", "Zn", "O", "Zn", "Zn", "O", "Zn", "O", "Zn", "O", "O", "O", "O", "Zn", "Zn", "Zn", "Zn", "O", "Zn", "O", "Zn", "O", "Zn", "O", "Zn", "O", "Zn", "O", "Zn", "O", "Zn", "O", "Zn", "O", "Zn", "O", "Zn", "O", "Zn", "O", "Zn", "O", "Zn", "O", "Zn", "O", "Zn", "O", "Zn", "O", "Zn", "O", "Zn", "O", "Zn", "O", "Zn", "O", "Zn", "O", "Zn", "O", "Zn", "O", "Zn", "Zn", "Zn", "O", "O", "O", "Zn", "O", "Zn", "O", "O", "Zn", "O", "Zn", "Zn", "O", "Zn", "O", "O", "Zn", "O", "Zn", "O", "Zn", "Ga", "Ga", "Ga", "Pt", "Pt", "Pt", "Pt", "Pt", "Pt", "Pt", "Pt", "Ga", "Pt", "Ga", "Pt", "Ga", "Pt", "Pt", "Pt", "Pt", "Ga", "Pt", "Pt", "Ga", "Pt", "Pt", "Pt", "Pt", "Ga", "Pt"], "cartesian_positions_angstrom": [[-6.932, 1.0, -14.464], [-9.569, 2.588, -13.684], [-4.322, 1.729, -14.027], [-6.667, 3.541, -13.828], [-8.865, 5.251, -13.031], [-1.782, 0.723, -13.072], [-3.952, 4.322, -13.282], [-1.91, 3.181, -12.414], [-6.191, 0.536, -12.176], [-7.939, 2.369, -11.946], [-5.094, 2.736, -11.837], [-8.056, 5.196, -10.426], [-1.602, 0.155, -10.589], [-1.665, 3.321, -10.444], [-4.847, 5.271, -10.134], [-8.089, 3.166, -10.225], [-4.9, 3.249, -10.036], [-0.002, 0.612, -9.468], [-0.101, 2.6, -9.438], [-3.161, 0.65, -9.38], [-3.149, 2.631, -9.341], [-6.532, 0.56, -9.175], [-6.541, 2.518, -9.153], [-0.006, 5.224, -7.587], [-0.023, 3.23, -7.559], [-3.2, 5.228, -7.501], [-3.216, 3.245, -7.477], [-6.496, 5.178, -7.338], [-6.497, 3.21, -7.343], [-1.59, 0.63, -6.564], [-4.816, 0.615, -6.532], [-8.163, 0.614, -6.526], [-4.82, 2.594, -6.521], [-1.598, 2.611, -6.542], [-8.173, 2.59, -6.525], [-4.851, -0.0, -4.659], [-4.853, 3.248, -4.661], [-1.615, 0.012, -4.688], [-1.617, 3.252, -4.68], [-8.107, -0.002, -4.66], [-8.106, 3.246, -4.666], [-6.478, 2.62, -3.74], [-6.478, 0.64, -3.74], [-3.239, 2.62, -3.74], [-3.239, 0.64, -3.74], [0.0, 2.62, -3.74], [0.0, 0.64, -3.74], [-3.239, 0.008, -1.87], [-3.239, 3.253, -1.87], [0.0, 0.008, -1.87], [0.0, 3.253, -1.87], [-6.478, 0.008, -1.87], [-6.478, 3.253, -1.87], [-4.858, 2.62, -0.935], [-4.858, 0.64, -0.935], [-1.619, 2.62, -0.935], [-1.619, 0.64, -0.935], [-8.097, 2.62, -0.935], [-8.097, 0.64, -0.935], [-1.619, 0.008, 0.935], [-1.619, 3.253, 0.935], [-8.097, 0.008, 0.935], [-8.097, 3.253, 0.935], [-4.858, 0.008, 0.935], [-4.858, 3.253, 0.935], [-3.239, 2.62, 1.87], [-3.239, 0.64, 1.87], [0.0, 2.62, 1.87], [0.0, 0.64, 1.87], [-6.478, 2.62, 1.87], [-6.478, 0.64, 1.87], [0.0, 0.008, 3.74], [0.0, 3.253, 3.74], [-6.478, 0.008, 3.74], [-6.478, 3.253, 3.74], [-3.239, 0.008, 3.74], [-3.239, 3.253, 3.74], [-1.617, 2.611, 4.655], [-1.619, 0.636, 4.654], [-8.094, 2.614, 4.68], [-8.094, 0.629, 4.681], [-4.865, 2.621, 4.679], [-4.86, 0.639, 4.673], [-1.62, 5.213, 6.519], [-8.067, 5.208, 6.557], [-4.884, 5.236, 6.551], [-1.604, 3.239, 6.508], [-8.089, 3.228, 6.543], [-4.904, 3.254, 6.54], [-3.249, 2.635, 7.409], [-3.235, 0.66, 7.426], [-9.714, 2.574, 7.456], [-9.716, 0.594, 7.456], [-6.476, 0.622, 7.542], [-6.495, 2.611, 7.546], [-3.219, 3.344, 9.222], [-9.715, 5.119, 9.283], [-3.252, 0.086, 9.3], [-9.73, 3.148, 9.318], [-6.433, 5.243, 9.442], [-6.569, 3.243, 9.406], [-4.799, 0.91, 10.227], [-4.824, 2.967, 10.332], [-1.597, 0.602, 10.277], [-1.692, 2.644, 10.318], [-8.147, 0.485, 10.312], [-8.161, 2.514, 10.482], [-1.595, 5.09, 12.026], [-8.062, 4.92, 12.109], [-4.69, 0.947, 12.165], [-3.171, 3.133, 12.47], [-0.21, 3.028, 12.397], [-5.774, 4.014, 12.544], [-7.494, 1.924, 13.111], [-2.606, 0.905, 13.999], [-9.673, 0.221, 14.003], [-5.006, 2.167, 14.406], [-2.019, 3.588, 14.95], [-4.643, 4.745, 14.739], [-7.285, 4.147, 14.831], [-9.333, 2.662, 14.771], [-6.074, 0.855, 16.488], [-3.192, 2.57, 17.023], [-1.0, 1.387, 16.432], [-8.242, 2.694, 17.068], [-3.354, 5.238, 16.855], [-0.899, 4.049, 17.426], [-8.52, 5.348, 16.601], [-5.514, 3.418, 16.882], [-4.786, 1.435, 18.851], [-1.822, 4.924, 19.574], [-9.382, 0.966, 18.955], [-7.058, 4.744, 18.714], [-2.042, 2.302, 19.289], [-9.348, 3.609, 19.926], [-7.145, 2.248, 19.344], [-4.216, 4.039, 19.342]]}}], "notes_on_the_results": {"notes": ["at electron barriers under 0.37 eV the Fermi level is inside r²SCAN's own conduction band, whose electrons may hold the barrier up", "the search could add or remove atoms at the chemical potentials given, as if from a reservoir, and the interface energy includes what that gained; had the two crystals been their only source, with pure elements left over, the same cells would give 1.55 J/m², or less if those elements reacted in turn"]}, "run_times": ["structure search with the learned potential PET-MAD (137 atoms): 1,027 s on 16 vCPUs (AMD EPYC).", "r²SCAN relaxation in our DFT code (137 atoms): 150 s on 16 vCPUs (AMD EPYC).", "r²SCAN single point in our DFT code (137 atoms): 1,214 s on 16 vCPUs (AMD EPYC)."]}